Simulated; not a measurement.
{"formula": "Sc3Rh2Cu", "space_group": "P4/mmm", "property": "plasma frequency and Fermi velocity", "method": {"name": "r²SCAN", "program": "The DFT code and BoltzTraP2 26.3.1", "known_error": "In our tests on 28 metals, its plasma frequencies missed the measured ones by 13% in the median and were mostly too high, most of all in the magnets Fe and FeSn, at 1.7 and 2.6 times the measured."}, "notes": ["BoltzTraP2 interpolated the bands from 1200 irreducible k-points. The sums over the Fermi surface are at 300 K, without spin–orbit coupling. The plasma frequency is Drude's, unscreened. All electrons are taken to have one mean free path λ, which isn't calculated. Correlations that make electrons heavier are left out."], "structure": {"cell": {"a": 3.189, "c": 9.857}, "sites": [["Sc", "1a", 0, 0, 0], ["Sc", "2g", 0, 0, 0.3309], ["Rh", "2h", 0.5, 0.5, 0.1665], ["Cu", "1d", 0.5, 0.5, 0.5]], "relaxed_in": "r²SCAN", "starting_structure": "a calculated one from the Alexandria database"}, "values": {"plasma_frequency_eV": 4.93, "rms_fermi_velocity_1e5_m_per_s": 5.73, "resistivity_times_mean_free_path_1e-16_ohm_m2": 12.2, "lowest_plasma_frequency_eV": 4.6, "highest_plasma_frequency_eV": 5.54, "resistivity_times_mean_free_path_along_best_axis_1e-16_ohm_m2": 10.4, "resistivity_times_mean_free_path_along_worst_axis_1e-16_ohm_m2": 13.3}, "ground_state": {"method": "r²SCAN", "program": "dft", "energy_above_hull_meV_per_atom": 7, "magnetic_order": "none"}, "notes_on_the_results": {"notes": ["The plasma frequency is 4.60 eV in the ab plane and 5.54 along c, with a root mean square of 4.93. On their own k-mesh, these sums have 0.47 states per eV and atom at the Fermi level.", "The resistivity times λ is 13.3 × 10⁻¹⁶ Ω m² in the ab plane and 10.4 along c, with a harmonic mean of 12.2."]}, "run_times": {"this_property": ["r²SCAN single point with band energies, 5 runs (6 atoms, 432 k-points): from 11 s (bands at 84 k-points) to 28 s (bands at 320 k-points) on 4 vCPUs (AMD EPYC), summing to 97 s.", "r²SCAN single point with band energies, 2 runs (6 atoms, 432 k-points): 8 s (bands at 484 k-points) and 10 s (bands at 1,200 k-points) on 16 vCPUs (AMD EPYC).", "BoltzTraP2, band interpolation and Boltzmann transport, 4 runs (6 atoms, 6 bands): from 7 s (84 irreducible k-points) to 19 s (1,200 irreducible k-points) on 4 vCPUs (AMD EPYC), summing to 44 s.", "Together these used 14 vCPU-minutes."]}}